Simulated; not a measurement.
{"material": "GaN with In on 8.33% of the cation sites, as a (0001) film at 0% biaxial strain", "series": ["GaN with 4 X on cation sites, in a cell of 48 formula units, as a film at 0% strain: the element X changes", "GaN with n In on cation sites, in a cell of 48 formula units, as a film at 0% strain: the number n changes", "GaN with 4 In on cation sites, in a cell of 48 formula units, as a film: the strain changes"], "method": "Plane-wave PAW DFT in our DFT code, with static nuclei, in a neutral periodic cell of 48 formula units, Ga44In4N48. Structures were searched with the learned potential PET-MAD, which also proposed the steps, and relaxed on r²SCAN+rVV10's forces at the k-point (¼, ¼, ¼). Values in r²SCAN, PBEsol and LDA are each relaxed again in that functional, on its own lattice, and HSE06's are single points on the r²SCAN+rVV10 structures. Energies, gaps and charges are taken on four k-points that include Γ, after a search for lower electronic states, which also tries spin in the main method, and in the others if the gap is narrow. A gap is between the last filled and the first empty level there, a defect's included. The smooth cutoff is centred at 570 eV, or 510 eV in HSE06. The film is a bulk cell with no surfaces, whose plane is held at this strain from the same composition's stress-free wurtzite phase (positive is tensile). Its height is free. The cations are in one fixed quasi-random arrangement. Coordinations are Hoppe's effective ones, with their weighted bond lengths. The dopants' and vacancies' sites aren't searched again in the reversed state, so it can differ in energy. Uniform reversal is a climbing elastic band on which the columns of atoms along c are held in step. The atoms are otherwise free. A barrier is its top over the starting state. That top wasn't tested for a second unstable direction, so a lower way may lie beside it. The polarisation is half the charge that a reversal moves along c, by Berry phases. Those phases, and the images' and the reversed state's energies, are at (¼, ¼, ¼). The steepest slope is the field along c at which the band's own path would run downhill throughout. Nothing is relaxed in a field, so it only estimates the intrinsic coercive field. Real films switch by nuclei and moving walls, at lower fields. The free path holds no atoms, and its barrier depends on the cell's size. It was searched with PET-MAD, on which its way between the saddles rests. The other methods have only the saddle that is highest in the main one.", "known_errors": ["The checks against measurements give mean differences, for r²SCAN+rVV10 unless another method is named. Our marks were set beforehand. A value's is in brackets, and changes between compositions or stresses have to be within 50% of their size, with 80% going the right way.", "The polarisation, against the remanent one of AlScN, AlBN, AlYN, AlGdN, GaScN and ZnMgO films: 7% off on 15 values (mark 10%); the changes are 37% off; 6 of 6 go the right way. This met our marks.", "The steepest slope of a uniform reversal's energy against its polarisation, in stress-free cells, against alloy films' coercive fields: 4.0 times as large on 9 values (mark 50%). This missed our marks. In clamped AlScN it's 6 times. Films switch by nuclei and moving walls.", "That slope's relative changes, against those of coercive fields: the changes are 39% off; 12 of 14 go the right way. This met our marks.", "Barriers have no measured values. Other dopants weren't checked, nor the effects of vacancies.", "VASP's r²SCAN+rVV10 differs by 1% on 6 barriers (of 228 meV per formula unit on average).", "In undoped crystals, on 24 barriers (of 409 meV per formula unit on average), the differences from the RPA are 3% for r²SCAN+rVV10, 4% for r²SCAN, 8% for PBEsol, 4% for LDA and 2% for HSE06.", "The free path is searched twice, the second time harder, and the lower sound one is kept. ", "Our DFT code warns that the Berry phases' mesh is coarse, but 2×2×4 k-points changed 7 polarisations by 0.2% at most.", "Another quasi-random arrangement of the dopants changed 12 uniform barriers by 4% on average, and 19 meV per formula unit at most."], "starting_state": {"r²SCAN+rVV10": {"a_A": 3.207, "c_A": 5.217, "c_over_a": 1.627, "mean_u": 0.377, "least_and_most_buckling_of_a_column_A": [0.56, 0.68], "volume_per_cation_site_A3": 23.23, "by_element": {"Ga": {"coordination": 4.0, "bond_A": 1.948, "bader_charge_e": 1.67}, "In": {"coordination": 4.0, "bond_A": 2.113, "bader_charge_e": 1.58}, "N": {"coordination": 3.9, "bond_A": 1.957, "bader_charge_e": -1.66}}, "mean_stress_in_the_plane_GPa": -0.1}, "gap_eV": {"r²SCAN+rVV10": 2.05, "HSE06": 2.93}}, "uniform_reversal": {"by the layered hexagonal structure": {"motion": "Each buckled layer flattens, and buckles the other way.", "barrier_meV_per_formula_unit": {"r²SCAN+rVV10": 568.3, "r²SCAN": 558.1, "PBEsol": 542.1, "LDA": 570.0, "HSE06": 566.5}, "polarisation_uC_per_cm2": {"r²SCAN+rVV10": 131.4, "r²SCAN": 130.7, "PBEsol": 131.1, "LDA": 133.8}, "steepest_slope_as_a_field_there_and_back_MV_per_cm": {"r²SCAN+rVV10": [45.6, 45.5], "r²SCAN": [44.8, 44.8], "PBEsol": [43.6, 43.5], "LDA": [46.2, 46.2]}, "reversed_state's_energy_meV_per_formula_unit": {"r²SCAN+rVV10": 0.0, "r²SCAN": 0.0, "PBEsol": 0.0, "LDA": 0.0}, "r²SCAN+rVV10": {"anions'_mean_travel_against_the_cations_A": 1.283, "effective_charge_of_an_anion_over_that_travel_e": -2.97, "images": {"charge_switched_uC_per_cm2": [0.0, 1.5, 8.7, 25.4, 51.8, 89.3, 131.4, 173.0, 210.5, 236.5, 253.7, 260.9, 262.8], "energy_meV_per_formula_unit": [0.0, 2.2, 19.3, 92.3, 259.9, 474.6, 569.3, 476.7, 262.8, 97.1, 20.2, 2.7, 0.0], "largest_force_left_eV_per_A": 0.03}}, "top": {"r²SCAN+rVV10": {"a_A": 3.207, "c_A": 5.115, "c_over_a": 1.595, "mean_u": 0.5, "least_and_most_buckling_of_a_column_A": [0.0, 0.0], "volume_per_cation_site_A3": 22.77, "by_element": {"Ga": {"coordination": 3.1, "bond_A": 1.843, "bader_charge_e": 1.7}, "In": {"coordination": 3.6, "bond_A": 2.062, "bader_charge_e": 1.66}, "N": {"coordination": 3.0, "bond_A": 1.85, "bader_charge_e": -1.69}}, "mean_stress_in_the_plane_GPa": -18.3}, "gap_eV": {"r²SCAN+rVV10": 2.23, "HSE06": 3.07}}}}, "lowest_free_path_found": {"search": "PET-MAD relaxed 10 paths, towards 1 reversed state. The one that was kept, by its r²SCAN+rVV10 top, began as the route by the layered hexagonal structure, taken by single columns. It has 21 high summits in PET-MAD, of which r²SCAN+rVV10 refined 1.", "barrier_meV_per_formula_unit": {"r²SCAN+rVV10": 119.7, "r²SCAN": 112.9, "PBEsol": 112.1, "LDA": 120.1, "HSE06": 110.5}, "r²SCAN+rVV10": {"barrier_eV_per_cell": 5.75, "barrier_over_the_lowest_uniform_one": 0.21, "columns_at_the_top": {"under a fifth of the way": 8, "on their way": 1, "over four fifths of the way": 15}}, "top": {"r²SCAN+rVV10": {"a_A": 3.207, "c_A": 5.319, "c_over_a": 1.659, "mean_u": 0.5403, "least_and_most_buckling_of_a_column_A": [-0.71, 0.73], "volume_per_cation_site_A3": 23.69, "by_element": {"Ga": {"coordination": 3.9, "bond_A": 1.94, "bader_charge_e": 1.67}, "In": {"coordination": 4.0, "bond_A": 2.108, "bader_charge_e": 1.59}, "N": {"coordination": 3.9, "bond_A": 1.948, "bader_charge_e": -1.66}}, "mean_stress_in_the_plane_GPa": -1.9}, "gap_eV": {"r²SCAN+rVV10": 1.94, "HSE06": 2.8}}}, "changes": {"from": "GaN with In on 8.33% of the cation sites, stress-free", "the barrier to uniform reversal by the layered hexagonal structure, in meV per formula unit": {"r²SCAN+rVV10": 95.7, "r²SCAN": 80.3, "PBEsol": 89.5, "LDA": 99.0, "HSE06": 92.2, "methods_agree_on_the_sign": "yes"}, "the barrier on the lowest free path found, in meV per formula unit": {"r²SCAN+rVV10": 0.4, "r²SCAN": -0.2, "PBEsol": 0.3, "LDA": 0.5, "HSE06": 0.7, "methods_agree_on_the_sign": "too close to tell"}, "the polarisation that reverses by the layered hexagonal structure, in μC/cm²": {"r²SCAN+rVV10": 0.0, "r²SCAN": 0.0, "PBEsol": 0.0, "LDA": 0.0, "methods_agree_on_the_sign": "too close to tell"}}, "r²SCAN+rVV10_structure_at_the_top_by_the_layered_hexagonal_structure": {"cell_A": [[9.62, 0.0, 0.0], [0.0, 11.108, 0.0], [0.0, 0.0, 10.23]], "fractional_positions": {"Ga": "0.0007 0.0000 0.9730; 0.1668 0.2510 0.9752; 0.0010 0.1669 0.2126; 0.1647 0.4183 0.2170; 0.9948 0.0020 0.4650; 0.1610 0.2499 0.4624; 0.0001 0.1680 0.7266; 0.1623 0.4153 0.7172; 0.0011 0.5002 0.9705; 0.1658 0.7499 0.9678; 0.0021 0.6662 0.2166; 0.1651 0.9148 0.2142; 0.9935 0.4996 0.4677; 0.1608 0.7500 0.4697; 0.9996 0.6655 0.7235; 0.1631 0.9171 0.7213; 0.3324 0.9995 0.9692; 0.4994 0.2478 0.9676; 0.3315 0.1675 0.2156; 0.4977 0.4117 0.2177; 0.5057 0.2477 0.4710; 0.3293 0.1633 0.7232; 0.3326 0.4997 0.9666; 0.4993 0.7511 0.9650; 0.3307 0.6674 0.2130; 0.4984 0.9215 0.2172; 0.5053 0.7511 0.4738; 0.3304 0.6720 0.7243; 0.5011 0.9167 0.7239; 0.6673 0.9986 0.9643; 0.8337 0.2485 0.9720; 0.6665 0.1655 0.2109; 0.8349 0.4119 0.2072; 0.6726 0.0014 0.4758; 0.8335 0.2495 0.4664; 0.6712 0.1624 0.7269; 0.8372 0.4152 0.7318; 0.6671 0.4998 0.9685; 0.8344 0.7509 0.9705; 0.8345 0.9208 0.2192; 0.6737 0.4995 0.4711; 0.8361 0.7509 0.4719; 0.6707 0.6714 0.7228; 0.8374 0.9168 0.7212", "In": "0.3324 0.9995 0.4692; 0.5016 0.4156 0.7199; 0.3317 0.5024 0.4681; 0.6670 0.6667 0.2188", "N": "0.0004 0.0026 0.2082; 0.1657 0.2504 0.2105; 0.9987 0.1654 0.4757; 0.1504 0.4122 0.4488; 0.0011 0.0019 0.7298; 0.1669 0.2513 0.7270; 0.0001 0.1672 0.9634; 0.1682 0.4177 0.9855; 0.9966 0.5015 0.2077; 0.1657 0.7478 0.2063; 0.0002 0.6628 0.4809; 0.1497 0.9116 0.4528; 0.0010 0.4990 0.7304; 0.1635 0.7533 0.7313; 0.9978 0.6670 0.9592; 0.1678 0.9167 0.9826; 0.3316 0.0017 0.2269; 0.4985 0.2473 0.2093; 0.3327 0.1824 0.4693; 0.5152 0.4117 0.4790; 0.3299 0.9970 0.7115; 0.5010 0.2332 0.7290; 0.3317 0.1649 0.9695; 0.4977 0.4159 0.9584; 0.3355 0.5009 0.2284; 0.4866 0.7591 0.2081; 0.3334 0.6848 0.4742; 0.5160 0.9131 0.4873; 0.3186 0.5072 0.7068; 0.5017 0.7484 0.7307; 0.3330 0.6652 0.9633; 0.4982 0.9183 0.9537; 0.6659 0.9987 0.2097; 0.8349 0.2469 0.2225; 0.6688 0.1646 0.4600; 0.8332 0.4145 0.4694; 0.6708 0.9978 0.7305; 0.8325 0.2499 0.7159; 0.6678 0.1659 0.9778; 0.8349 0.4142 0.9696; 0.6653 0.4852 0.2008; 0.8479 0.7579 0.2381; 0.6681 0.6642 0.4626; 0.8338 0.9174 0.4722; 0.6815 0.5087 0.7385; 0.8356 0.7521 0.7042; 0.6682 0.6688 0.9788; 0.8343 0.9154 0.9682"}}, "run_times": ["one route's r²SCAN+rVV10 relaxations and elastic bands in our DFT code, with starts and steps from PET-MAD (96 atoms): 607 s on 8 vCPUs (AMD EPYC 9755).", "a search for paths with PET-MAD, and its r²SCAN+rVV10 saddles in our DFT code, 2 runs (96 atoms): 2,259 to 5,345 s each on 16 vCPUs (AMD EPYC 9755, Intel Xeon Platinum 8488C).", "r²SCAN+rVV10 single points in our DFT code, with a search for lower electronic states and Bader charges (96 atoms): 435 s on 8 vCPUs (AMD EPYC 9755).", "the phases, bands and saddle relaxed again in r²SCAN, in our DFT code, with steps from PET-MAD (96 atoms): 735 s on 8 vCPUs (AMD EPYC 9755).", "r²SCAN single points in our DFT code, with a search for lower electronic states (96 atoms): 123 s on 8 vCPUs (AMD EPYC 9755).", "the phases, bands and saddle relaxed again in PBEsol, in our DFT code, with steps from PET-MAD (96 atoms): 445 s on 8 vCPUs (AMD EPYC 9755).", "PBEsol single points in our DFT code, with a search for lower electronic states (96 atoms): 83 s on 8 vCPUs (AMD EPYC 9755).", "the phases, bands and saddle relaxed again in LDA, in our DFT code, with steps from PET-MAD (96 atoms): 374 s on 8 vCPUs (AMD EPYC 9755).", "LDA single points in our DFT code, with a search for lower electronic states (96 atoms): 98 s on 8 vCPUs (AMD EPYC 9755).", "HSE06 single points in our DFT code, with a search for lower electronic states (96 atoms): 30 s on one H100.", "r²SCAN+rVV10 single points in our DFT code, with a search for lower electronic states and Berry phases (96 atoms): 251 s on 8 vCPUs (AMD EPYC 9755).", "r²SCAN single points in our DFT code, with a search for lower electronic states and Berry phases (96 atoms): 248 s on 8 vCPUs (AMD EPYC 9755).", "PBEsol single points in our DFT code, with a search for lower electronic states and Berry phases (96 atoms): 174 s on 8 vCPUs (AMD EPYC 9755).", "LDA single points in our DFT code, with a search for lower electronic states and Berry phases (96 atoms): 184 s on 8 vCPUs (AMD EPYC 9755)."]}